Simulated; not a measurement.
{"formula": "Mg3VO4", "space_group": "Cmmm", "property": "vacancy", "of": {"defect": "O vacancy", "site": ["O", "4h", 0.2414, 0, 0.5], "charge": 0}, "method": {"name": "r²SCAN+U (U = 1 eV on V) supercell, relaxed in a fixed cell", "program": "dft", "known_error": ""}, "notes": ["It is in an antiferromagnetic supercell of 96 atoms that repeats every 10.4 Å.", "With a U, the energy of elemental O has a shift that is fitted to measured formation enthalpies.", "In the compound the chemical potential of O is at most its element's, and wherever it is lower, the vacancy costs less by as much.", "Only the neutral defect was calculated, though in a crystal with a gap a charged one may cost less.", "An element's sites are numbered in the order in which the structure lists them.", "The remaining notes are on the crystal's structure and ground state.", "In our tests on oxides, the gap in r²SCAN with a U missed measured ones by 0.5 eV on average, and was about as often too wide as too narrow.", "r²SCAN+U can choose the wrong magnetic order, or give one to a crystal that really has none."], "caution": "Some of these results are doubtful; see the notes after them.", "values": {"formation_energy_with_its_atom_put_in_its_element_eV": 6.69, "element_as": "O₂'s fitted energy", "change_of_net_moment_muB": 0.0}, "structure": {"cell": {"a": 6.017, "b": 8.494, "c": 2.976}, "sites": [["Mg", "2a", 0, 0, 0], ["Mg", "4f", 0.25, 0.25, 0.5], ["V", "2b", 0.5, 0, 0], ["O", "4h", 0.2414, 0, 0.5], ["O", "4i", 0, 0.2467, 0]], "relaxed_in": "r²SCAN+U (U = 1 eV on V)", "starting_structure": "a calculated one from the Open Quantum Materials Database"}, "ground_state": {"method": "r²SCAN+U", "program": "dft", "energy_above_hull_meV_per_atom": 6, "magnetic_order": "antiferromagnetic"}, "notes_on_the_results": {"notes": ["Of the sites that DFT relaxed, the cheapest is O1.", "Relaxing moves the nearest atoms: 4 Mg by 0.02 Å outwards; 2 V by 0.10 Å inwards.", "The crystal's gap in r²SCAN+U is 2.54 eV, and the vacancy leaves no level deep in it, and no free electrons or holes. Its filled levels lie in the valence band or near it, so any electrons that it frees lie that low, which doesn't rule out a deep donor.", "Taken as a simple anion's, the vacancy frees two electrons. A U can hold them on single atoms, so relaxations were started with them on chosen atoms, and with none chosen. In the lowest, no single atom with a U takes up much of them. Every start ended in that state. Other placements may be lower.", "A learned potential (PET-OMat) gave DFT its first guesses, and found no other low minimum by pushing the atoms around this vacancy. Also relaxed: O2, 0.37 eV higher (its largest move is V's 0.10 Å).", "The remaining notes are on the crystal's structure and ground state.", "The lowest calculated mixture of competing phases rests on the fitted energy of V, with which that metal's compounds are usually off by 0.1 eV for each of its atoms, and seldom by over 0.3. Alloys and other metal-rich compounds of V are left out in r²SCAN+U, and one of them might lower the mixture."]}, "run_times": {"this_property": ["The learned potential PET-OMat, relaxations of a supercell with a vacancy (95 atoms, 2 defect positions): 56 s on 16 vCPUs (AMD EPYC).", "r²SCAN+U relaxation in a fixed cell, 7 runs (8 k-points, spin-polarised): from 56 s (96 atoms, 4 steps) to 2.5 min (95 atoms, 5 steps) on 16 vCPUs, summing to 13 min.", "r²SCAN+U single point (16 atoms, 48 k-points, spin-polarised): 20 s on 4 vCPUs (Intel Xeon).", "r²SCAN+U single point, 2 runs (spin-polarised): 8 s (16 atoms, 162 k-points) and 3.1 min (95 atoms, 3×3×3 k-mesh) on 16 vCPUs (Intel Xeon).", "Together these used 4.6 vCPU-hours.", "Its runs, timed or not, include those on the perfect crystal, but not any shared ones behind its element's energy."]}}